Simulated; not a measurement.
{"step": "(CH3)2NNH2* → CH3N(CH2)NH2* + H*", "covered_by": "NH*, 12 in the cell, or 10.7 a nm²", "face": "Mo(110)", "about": "Part of a network of reactions for the thermal atomic layer deposition of Mo on itself. The slab was cut from the crystal at rev-vdW-DF2's lattice (a = 3.149 Å), and is 6.7 Å thick, with its lowest 50% of atoms held. In rev-vdW-DF2's tests of this slab with Cl, CO and an adatom, a finer k-mesh than the energies' moved an energy of adsorption by up to 0.03 eV (1.5%), a wider cell (where the site was the same) by 0.02 eV (0.8%), and more held layers by 0.02 eV (0.9%), where the percentages are of those energies' mean size. ", "method": "Plane-wave PAW DFT in our DFT code. rev-vdW-DF2 made the structures and vibrations, from starts that learned potentials proposed, and r²SCAN+rVV10, optB88-vdW and RPBE are single points on those structures. optB88-vdW is close kin to rev-vdW-DF2, so their agreement shows little. RPBE has no dispersion, so it binds large fragments too weakly, to the slab and to each other. A star marks what is adsorbed. Energies are electronic, with no zero-point energy unless they say so. PET-MAD ran with D3 dispersion. The slab is Mo64, with its lowest 32 atoms held, in a cell of 1.12 nm² by 25 Å, with a dipole correction. Its k-mesh is 2×2 shifted for structures and 3×3 for energies, which are extrapolated from a Gaussian smearing of 0.2 eV. Each energy had a search for lower electronic states. rev-vdW-DF2's also tested for a magnet, and the other methods have spin only where it found one. In a bond or a structure the slab's atoms are marked (s) and the layer's (l), and z is from the slab's highest atom under the layer alone. Atoms count as bonded within 1.22 times the sum of their covalent radii plus 0.1 Å, and hollows of different stacking aren't told apart. Wavenumbers are with the slab held still, so by the reduced mass the stretch of a bond to one of its atoms is too low, by up to about half where that atom is much the lighter. The layer is held still too, so the stretch of a heavy atom's bond to one of its light atoms can be several times too low. The layer's copies are spectators, and whatever the equation names is added to them. Every structure has that same count, which stay whole on the slab but are arranged anew, and its energy is taken against the layer alone, as its own search arranged it, which needn't be the lowest way. What is added can squeeze the spectators into the rest of a small cell, which can cost more than on a wide face at this coverage. Only a metal atom that is added, bare or in a complex, may bond to spectators, and not if one of its ligands is their like. Any other bond to one counts as another species, and so as another step. Whether such a layer would form, or last at a process's temperature, isn't tested here. Each reactant and product is at its lowest found, in a cell of its own with the whole layer.", "the_layer_alone_in_rev-vdW-DF2": {"copies_by_their_bonds": {"N to 3 Mo": 8, "N to 4 Mo": 4}}, "search": "The learned potential PET-MAD began 18 scans and 40 guesses with the bonds half made, tried tops in 112 further arrangements of the spectators, and refined the lowest. DFT tried 3 of its lowest paths, and a lower one may exist. Moves between sites, of the spectators too, are taken to be faster than the step.", "known_errors": ["Against 15 barriers of small molecules on Ru, Rh, Ir and NiAl, derived from measurements (three are those of functionals that match molecular beams, one of them RPBE), the mean absolute error was 0.41 eV (46% of the mean size) in rev-vdW-DF2, 0.50 (55%) in r²SCAN+rVV10, 0.35 (39%) in optB88-vdW and 0.16 (18%) in RPBE. On average rev-vdW-DF2 put the 7 from the gas 0.56 eV (77%) too low, the 5 splittings on the surface 0.29 eV (31%) too low and the 3 recombinations 0.28 eV (22%) too high. In rev-vdW-DF2, 29 differences between them of over 0.2 eV (0.87 on average) were 58% off, and 86% had the right sign. So rev-vdW-DF2 missed our pass mark (0.2 eV and 25%, with differences under 50% off and 85% right in sign). RPBE met it. Trends between faces are barely tested. No measured case had a halogen, a precursor or a large ligand, or was on Mo or a silicide.", "That check is of clean faces. Among spectators only two values were checked, water's binding among O on Ru and CO's barrier to burning among O on Rh (with 0.44 of a layer, against the measured 0.5), and the mean absolute error was 0.18 eV (20% of the mean size) in rev-vdW-DF2, 0.33 (37%) in r²SCAN+rVV10, 0.18 (21%) in optB88-vdW and 0.27 (30%) in RPBE. These are too few for a pass.", "A lower arrangement may exist. A fragment that is no step's reactant has seldom had such a start.", "Of 161 random states and tops on covered faces, a search twice as long from another seed found one lower by over 0.1 eV for 29 (18%), by 1.12 eV at most, and only a higher one for 25. It found one for 1 of the 2 that had none.", "In 14 random cases with no spin in the narrower cells, VASP's r²SCAN+rVV10 gave the saddles' heights over their two ends within 0.008 eV of this program's on average (1.0% of their mean size), and 0.04 eV at worst."], "outcome": "The top is a saddle that was converged on DFT's forces, with a negative curvature along its mode. DFT relaxations from its two sides gave the structures before and after it. Those could stop at 0.05 eV/Å, so either may be a shelf and no true minimum.", "top_above_the_reactants_eV": {"covered": {"rev-vdW-DF2": 0.97, "r²SCAN+rVV10": 0.89, "optB88-vdW": 1.1, "RPBE": 1.8, "range": "0.91 eV, 76% of their mean size (0.21 eV without RPBE)"}, "clean": {"rev-vdW-DF2": 0.5, "r²SCAN+rVV10": 0.52, "optB88-vdW": 0.58, "RPBE": 0.63}}, "top_above_the_free_molecule_eV": {"covered": {"rev-vdW-DF2": 0.34, "r²SCAN+rVV10": 0.21, "optB88-vdW": 0.37, "RPBE": 1.8, "range": "1.59 eV, 234% of their mean size (0.16 eV without RPBE)", "signs": "agree"}, "clean": {"rev-vdW-DF2": -1.28, "r²SCAN+rVV10": -1.46, "optB88-vdW": -1.22, "RPBE": 0.02}}, "rise_of_the_top_from_the_clean_face_eV": {"rev-vdW-DF2": 1.63, "r²SCAN+rVV10": 1.67, "optB88-vdW": 1.6, "RPBE": 1.78, "range": "0.18 eV, 11% of their mean size (0.07 eV without RPBE)", "signs": "agree"}, "rates": {"about": "By transition-state theory, at kT/h over the highest in free energy of the top and the two sides, with no tunnelling, diffusion or count of equivalent paths. Where two fragments meet, a constant is per site, and is to be multiplied by both coverages. The adsorbate's atoms vibrate harmonically on a rigid slab, with imaginary modes and those under 50 cm⁻¹ raised to that, which understates the entropy of what is loosely bound. They leave out the layer's own vibrations and the entropy of its arrangements. The products apart have no energy here, so no rise to them is counted.", "°C": [200, 300, 400], "forward": {"rev-vdW-DF2_zero_point_change_to_the_top_eV": -0.12, "rev-vdW-DF2_prefactor_over_the_top_at_300_°C_per_s": "4.6e+10", "log10_rate_constant_per_s": {"rev-vdW-DF2": [1.6, 3.2, 4.3], "r²SCAN+rVV10": [2.5, 3.9, 4.9], "optB88-vdW": [0.2, 2.0, 3.3], "RPBE": [-7.2, -4.1, -1.9], "range": [9.7, 8.0, 6.8], "range_without_RPBE": [2.3, 1.9, 1.6]}}, "from_the_gas": {"about": "Of an ideal gas that is trapped at every collision, and then either leaves or takes this step, on 15 sites a nm². It assumes a free way to where the path begins, which may be a ready hole in the layer, so the real chance may be orders of magnitude lower.", "collisions_per_site_and_s_at_10_Pa": [10000.0, 9500.0, 8700.0], "log10_chance_per_collision_if_the_way_in_is_free": {"rev-vdW-DF2": [-8.3, -7.7, -7.3], "r²SCAN+rVV10": [-6.9, -6.6, -6.3], "optB88-vdW": [-8.6, -8.0, -7.5], "RPBE": [-23.8, -20.5, -18.2], "range": [16.9, 13.9, 11.9], "range_without_RPBE": [1.7, 1.4, 1.2]}}}, "in_rev-vdW-DF2": {"apart": {"(CH3)2NNH2*": "no bond to the slab"}, "along_the_path": {"before": {"eV_against_the_top_on_the_structures_mesh": -0.9, "parting_C6–H9_Å": 1.1, "bonded": "N to 1 Mo"}, "top": {"eV_against_the_top_on_the_structures_mesh": 0.0, "parting_C6–H9_Å": 1.47, "bonded": "C to 1 Mo; H to 1 Mo; N to 1 Mo"}, "after": {"eV_against_the_top_on_the_structures_mesh": -0.76, "parting_C6–H9_Å": 2.36, "bonded": "C to 1 Mo; H to 3 Mo; N to 1 Mo"}}, "at_the_top": {"bonds_to_the_slab_Å": {"C6–Mo(s)": [2.48], "H9–Mo(s)": [1.82], "N10–Mo(s)": [2.36]}, "own_bonds_Å": {"C1–N5": 1.46, "N5–C6": 1.45, "N5–N10": 1.43}, "bader_charge_e": -0.3, "bader_charges_e": {"C1": 0.33, "N5": -0.65, "C6": 0.16, "N10": -0.68}, "work_function_eV": {"the_layer_alone": 2.9, "with_it": 2.4}, "wavenumbers_cm-1": "1037i 88 118 200 202 218 250 297 364 503 522 584 712 793 808 989 1048 1066 1106 1147 1195 1240 1285 1389 1415 1428 1440 1558 1659 2804 2816 2933 2953 3011 3107 3307", "to_the_nearest_spectators_Å": ["H8–H(l) 1.90", "H8–H(l) 2.09", "H9–N(l) 2.40"], "structure_Å": "C1 0.00 0.00 4.31; H2 -0.87 0.65 4.50; H3 -0.23 -1.01 4.68; H4 0.87 0.40 4.88; N5 0.26 -0.07 2.87; C6 1.31 -1.00 2.52; H7 1.09 -1.92 3.11; H8 2.32 -0.67 2.85; H9 1.14 -1.93 1.39; N10 0.47 1.24 2.35; H11 -0.42 1.76 2.44; H12 1.18 1.75 2.91; Mo(s) 1.92 -0.88 0.12; Mo(s) 1.01 1.68 0.09; H(l) 2.98 0.89 1.99; H(l) 3.83 -1.83 1.99; N(l) -1.23 -2.25 1.20"}}, "notes": ["(CH3)2NNH2* is bound differently on the clean face (N to 1 Mo (×2)), so the two faces' values are of unlike states."], "run_times": ["a search for a fragment's layers with the learned potential PET-MAD (100 atoms): 1,037 s on 16 vCPUs (AMD EPYC).", "anneals by molecular dynamics, and relaxations with a learned potential, and not DFT (88 atoms): 86 s on one shared H100.", "relaxations with a learned potential, and not DFT (88 atoms): 1 s on one shared H100.", "rev-vdW-DF2 relaxation of a slab in our DFT code, 5 runs (88 atoms): 40 to 54 s each on 16 vCPUs (AMD EPYC).", "rev-vdW-DF2 single point on a slab in our DFT code, with a search for lower electronic states, 4 runs (88 to 100 atoms): 22 to 428 s each on 16 vCPUs (AMD EPYC).", "a search for a fragment's poses with the learned potential PET-MAD (76 atoms): 251 s on 16 vCPUs (AMD EPYC).", "a search for a step's saddles with the learned potential PET-MAD, 2 runs (76 to 100 atoms): 519 to 1,935 s each on 16 vCPUs (AMD EPYC, Intel Xeon).", "a search for a fragment's poses among spectators with the learned potential PET-MAD (100 atoms): 410 s on 16 vCPUs (AMD EPYC).", "rev-vdW-DF2 search for a saddle and its ends in our DFT code, with the learned potential PET-MAD choosing the steps (100 atoms): 915 s on 16 vCPUs (AMD EPYC).", "r²SCAN+rVV10 single point on a slab in our DFT code, with a search for lower electronic states, 2 runs (88 to 100 atoms): 134 to 197 s each on 16 vCPUs (AMD EPYC).", "optB88-vdW single point on a slab in our DFT code, with a search for lower electronic states, 2 runs (88 to 100 atoms): 40 to 134 s each on 16 vCPUs (AMD EPYC, Intel Xeon).", "RPBE single point on a slab in our DFT code, with a search for lower electronic states, 2 runs (88 to 100 atoms): 44 to 87 s each on 16 vCPUs (AMD EPYC, Intel Xeon).", "rev-vdW-DF2 force constants of an adsorbate by finite differences in our DFT code, 2 runs (100 atoms): 788 to 2,006 s each on 16 vCPUs (AMD EPYC, Intel Xeon)."]}